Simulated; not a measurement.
{"film": "Cu", "face": "Cu(111)", "precursor": "Cu(dmap)2", "co_reactants": ["O3", "H2"], "abbreviations": {"Hdmap": "1-dimethylamino-2-propanol, C5H13NO", "dmap": "1-dimethylamino-2-propoxide, C5H12NO"}, "about": "A calculated cycle of thermal atomic layer deposition (ALD), in growth on one face of the film itself, so it says nothing of nucleation on another material. Its values are calculated, and use a measurement only where they say so. The precursor and the process may never have been tried, and volatility wasn't calculated. * marks an adsorbed species, (g) a gas and (s) a solid. Formulas show which atoms are joined, and no multiple bonds.", "caveat": "In rev-vdW-DF2's tests of this slab with Cl, CO and an adatom, a finer k-mesh than the energies' moved an energy of adsorption by up to 0.02 eV (1.4%), a wider cell (where the site was the same) by 0.03 eV (2.2%), and more held layers by 0.04 eV (3.0%), where the percentages are of those energies' mean size.", "series": ["Thermal ALD on Cu(111) with O3 and then H2, in which the metal's precursor changes", "Thermal ALD on Cu(111) from Cu(dmap)2, in which the co-reactant changes", "Thermal ALD from Cu(dmap)2 and O3 and then H2, in which the film or its face changes"], "conditions": "Cu(dmap)2 at 10 Pa for 2 s, then O3 at 100 Pa for 10 s, then H2 at 100 Pa for 10 s, each followed by 5 s in vacuum.", "method": {"slab": "The slab was cut from the crystal at rev-vdW-DF2's lattice (a = 3.608 Å), and is 6.2 Å thick, with its lowest 50% of atoms held.", "dft": "Plane-wave PAW DFT in our DFT code. Each adsorbed fragment and each step was calculated alone on a slab about 11 to 14 Å wide. Learned potentials proposed poses and paths, and rev-vdW-DF2 gave the structures and the adsorbates' harmonic vibrations. r²SCAN+rVV10, optB88-vdW and RPBE are single points on those. optB88-vdW is close kin to rev-vdW-DF2, so their agreement shows little. RPBE has no dispersion, and can leave a molecule unbound on those structures, which acts as a false barrier to its landing, so its kinetics means little for bulky precursors.", "network": "The steps were listed by rule: the loss of each ligand, the scissions of small fragments, chosen transfers of H and of ligands, and the ways to volatile products. A step outside that list may be faster. A metal complex or silane that any of our cycles doses is taken only in the pose in which it lands, even where a step makes it on the face. Some have a form that is lower by 0.2 to about 2 eV, so such a step can be far too slow. A larger ligand breaks down only by the one or two routes that a rough search with the learned potential PET-MAD found easiest, and takes H in one order. That choice matters: for one Ru precursor, adding other cycles' carbon fragments cut the growth 7 to 600 times, and the precursor's own deposition thousands of times.", "rates": "Harmonic transition-state theory, on the adsorbates' own modes less a saddle's lowest, with those under 50 cm⁻¹ raised to that, and ideal gases with their full entropy. There's no tunnelling, and equivalent paths count once. Diffusion and a molecule's landing in its adsorbed state are assumed to have no barrier. An atom joins or leaves a solid, with no barrier, as a bare adatom. On a flat face a lone one usually lies well above the solid, so the last ligand may leave more easily at a real step or island. A metal atom can also do so with one of the face's O, as at a kink, and in a further run with one halogen. Either can give etching, which may or may not be real. Where DFT's layers of a compound film's own elements, or of Al or Zn, gather into islands, atoms also pass straight between those and the solids, which can speed etching as well as growth, though a step's values are a lone adatom's. Other atoms first have to leave theirs.", "simulation": "Our own mean-field rate equations, with 15 sites a nm² and nothing fitted to measurements, ran from the clean face for up to 100 cycles. Residues can go on building up for thousands, so even a growth that isn't marked as still changing may later fall, or stop. By-products never return, one with a metal, Si or B but no C or H leaves no faster than its vapour pressure in that functional allows (where it isn't also a reactant, and the calculated solids and 100 Pa of O2 can make it up; RPBE's is often many powers of ten above the others', and can give false etching), and the face keeps its structure. In a cycle, residues stay on top and block the face, and a solid that their chemical potentials favour is only noted. The precursor was also run by itself, on the steps that all its cycles on this face share, and once more with its metal's carbides, nitrides, oxides and phosphides free to grow and one atomic layer of the film within reach. Any carbon of its own can also become graphite, with no barrier, in a third such run, and in no other. In those three its own O, and its N except on a nitride, are crowded as its other fragments are. No other solid has a surface of its own, so the model can miss the growth of an oxide that ends a real window. The cycles ended sooner only where they repeated exactly, or were very slow to integrate. Any others are marked as still changing if their deposit varied by over 5% plus 0.005 atoms a nm² in the last 30, unless they swing. A swing's mean can depend on the time steps. Bare foreign adatoms that are under 1e-20 a site name no solid, unless the face also holds islands of them, or bare carbon chains.", "crowding": "A fragment's binding weakens as in DFT's layers of it, or of one with the same two or more atoms other than H, and steeply beyond the densest, which a small cell can make too sharp for a large ligand. Any other, and NH3, is raised by the layer's spreading pressure times its van der Waals footprint, and if it's volatile by at most its binding. Any attraction in DFT's layers is left out, unless single atoms gather into islands. A gas with a calculated vapour pressure counts as volatile above 1e-4 Pa, a sharp switch that can itself start or stop the growth. Only this cycle's own layers lend their curves, so another cycle on this face may crowd the same fragment differently. A molecule that may lie on top of the layer takes almost no room, so one that evaporates slowly can pile up past a layer. A metal complex's saddle is raised as its reactants are, and any other by the mean of its two sides. There are no hydrogen bonds between unlike species, so NH3 and H2O are hindered too much. In 5678 of our rev-vdW-DF2 calculations of a fragment or a saddle in a layer of another, made after this rule was chosen, the mean rise was 0.52 eV, and 0.80 eV by this rule, whose mean error was 0.50 eV (77% of the rises' mean size). 40% of those layers were of O, CO, Cl or F, and 75% on pure metals. A full layer can jam, since a step's products need their whole size in it, which can give a false lack of growth. Growth can be very sensitive to those sizes: making one residue 7% smaller cut one cycle's a hundredfold, and giving fragments that differ only in H their own sizes, in place of one, moved some onsets by over 200 K, in several functionals alike. The model also assumes that H crowds only H, that bare metal atoms crowd only each other, that a co-reactant's own O, N, halogen, Si, B, Al or Zn species crowd only each other (but for O beside a halide or oxide precursor), and that all the rest crowd each other. In DFT's layers those groups do crowd each other. The assumption stands in for a real layer's defects and for reactions on top of it, so the groups' amounts can add up to more than a real face holds. One further run has a single group. Where a layer was calculated in two cells, and its lone fragment binds more strongly in the wider one than in the narrower, that gain is left out, as is any smaller repulsion."}, "checks_against_measurements": ["This model missed our pass mark against published processes (70% of each outcome right, and temperatures within 50 K, better than guessing their median and 75% in order). So did an earlier version, whose cases guided its changes. It ran at its own doses, on flat faces, and is fitted to no case, but wasn't built blind to any. Growth counted, self-limited or not, at any temperature that the paper tried, unless one foreign solid stayed favoured. The figures are rev-vdW-DF2's. Its new cases are too few for a pass. Of 6 processes that grew the metal, it grew it in 3, but all of those are just old cases with one more dose. In 6 that grew an oxide or a nitride, it grew no metal, but nothing else either. For 7 precursors, its temperatures of decomposition were a mean 219 K from the published ones (42% of the absolute temperature; +162 K with its sign), or 120 K (23%; +40 K) if their carbon can become graphite, against 85 K for guessing their median. Many of the published ones are only upper bounds, and one is disputed. On the old cases, which are no test of the changes, it grew the metal in 19 of the 24 that did (RPBE in 4, and rev-vdW-DF2 in 2 if every adsorbate crowds every other), and wrongly in 3 of the 11 that didn't. It was off by 78 K (16%; +58 K) in 18 lowest reported temperatures of growth, against 47 K for guessing, and by 267 K (50%; +255 K) in 8 of decomposition, or 126 K (24%; +37 K) with graphite, against 86 K. Temperatures outside 50 to 650 °C count as those ends, and without graphite 9 of the 15 precursors didn't decompose below 650 °C. Most of the processes that grew the metal burn the ligands of Ru, Rh or Ir, and none confirms the model's growth from a chloride, or of a silicide or an aluminide.", "The model also missed our pass mark on published processes for Co, Cu, Ni, Pt, W and four nitrides, with no silicide or aluminide among them. They were listed beforehand, but the model was then changed after runs on closely related cycles, and a few weren't calculated. In rev-vdW-DF2 it grew the metal in 13 of 15 that did (7 if every adsorbate crowds every other, and 4 in RPBE), though two of those were only a Cu precursor's own decomposition. The count stayed at 13 until more of nitrogen's steps were added, which made it 14, but that came after these results had been seen, so the gain is no test. It grew the metal in just 2 of 12 more that had been set aside as poorer tests. It grew a conducting nitride in 2 of 10 that did, and only from 450 °C. Of 28 that gave an oxide, another nitride or nothing, it wrongly grew the conductor in 11 (4 with that crowding), and nothing in 14. With O₂ or O₃ as the only co-reactant, all 12 processes of Co, Cu, Ni and W really gave oxides, but it gave the metal in 7. It was off by a mean 122 K (23% of the absolute temperature; +89 K with its sign) in 11 lowest reported temperatures of growth, most of all on the nitrides, against 79 K for guessing their median. In 11 temperatures of decomposition, many only bounds and none on Cu or Ni, it was off by 264 K (51%; +264 K), or 135 K (26%; +84 K) with graphite, against 66 K. Those figures count as 650 °C the 2 that didn't grow below that, and the 7 that didn't decompose (1 with graphite).", "Against the tabulated enthalpies of 26 whole reactions of 12 precursors (halides, carbonyls and RuO₄), for each molecule of precursor, the mean absolute error was 1.57 eV (47% of the mean size) in rev-vdW-DF2, 1.59 (47%) in r²SCAN+rVV10, 1.94 (57%) in optB88-vdW and 1.76 (52%) in RPBE. Every one was too far uphill in every method, so the methods' spread doesn't show this error. VASP repeated three of them in all but RPBE, and was a further 0.05 to 0.36 eV uphill (2% to 13% of the error). In rev-vdW-DF2, 93 differences between them of over 0.3 eV (5.1 on average) were 15% off, and 95% had the right sign. So rev-vdW-DF2 missed our pass mark (0.5 eV and 15%). For 3 that burn two precursors' ligands, the mean absolute error was 5.53 eV (8.9% of the mean size) in rev-vdW-DF2, 4.46 (7.1%) in r²SCAN+rVV10, 5.67 (9.1%) in optB88-vdW and 4.88 (7.8%) in RPBE. So rev-vdW-DF2 missed our pass mark (the same).", "Against 15 barriers of small molecules on Ru, Rh, Ir and NiAl, derived from measurements (three are those of functionals that match molecular beams, one of them RPBE), the mean absolute error was 0.41 eV (46% of the mean size) in rev-vdW-DF2, 0.50 (55%) in r²SCAN+rVV10, 0.35 (39%) in optB88-vdW and 0.16 (18%) in RPBE. On average rev-vdW-DF2 put the 7 from the gas 0.56 eV (77%) too low, the 5 splittings on the surface 0.29 eV (31%) too low and the 3 recombinations 0.28 eV (22%) too high. In rev-vdW-DF2, 29 differences between them of over 0.2 eV (0.87 on average) were 58% off, and 86% had the right sign. So rev-vdW-DF2 missed our pass mark (0.2 eV and 25%, with differences under 50% off and 85% right in sign). RPBE met it. Trends between faces are barely tested. No measured case had a halogen, a precursor or a large ligand, or was on Mo or a silicide.", "Against 9 binding energies of H, O and small molecules on Ru, Rh and Ir, derived from measurements, the mean absolute error was 0.33 eV (29% of the mean size) in rev-vdW-DF2, 0.49 (43%) in r²SCAN+rVV10, 0.33 (29%) in optB88-vdW and 0.29 (25%) in RPBE. In rev-vdW-DF2, all of them were too strong. RPBE's error is mostly that of NH₃ and two alkanes, which it binds too weakly or not at all. In rev-vdW-DF2, 7 differences between them of over 0.2 eV (0.61 on average) were 25% off, and 100% had the right sign. So rev-vdW-DF2 missed our pass mark (0.2 eV and 25%, with differences under 50% off and 85% right in sign). Trends between faces are barely tested. No measured case had a halogen, a precursor or a large ligand, or was on Mo or a compound."], "this_network": {"fragments": 123, "steps": {"with a saddle": 231, "with no saddle on their lowest proposed path": 3, "with an estimated top": 1}, "layers": 18}, "how_steps_are_given": "Each functional's list is the reaction energy and the barrier (electronic, in eV), and log10 of the rate constant per second at 200, 300 and 400 °C. All are for the bare face, and count from reactants that lie apart, so crowding changes them. A rate is the constant times each reactant's coverage, and a landing's is for one site at its dose's pressure. The bonds and the prefactor are rev-vdW-DF2's, and the prefactor goes with the electronic barrier at 300 °C. The lists of fastest steps rank only scissions, chosen transfers and desorption, and not additions or most other reverse steps, which may be faster.", "cycle": {"simulation": "rev-vdW-DF2's at 125 °C", "outcome": "unlimited growth", "its last cycle's balance for each Cu atom, to two figures, without traces but with side reactions, which an endless supply of gas can make huge": "Cu(dmap)2(g) + 1300 O3(g) → Cu(s) + 0.089 Hdmap(g) + 1.9 CH3N(CH3)CH2C(CH3)O(g) + 0.9 H2(g) + 2000 O2(g)", "route": "One closed route along that cycle's net flows, for one unit of Cu. Others run beside it, so its net reaction needn't be the balance. On balance this route takes up no O3 and H2.", "net": {"reaction": "Cu(dmap)2(g) → Cu(s) + 2 CH3N(CH3)CH2C(CH3)O(g) + H2(g)", "electronic energy, and free energy at 200, 300 and 400 °C with each gas at 1 bar, in eV": {"rev-vdW-DF2": [0.31, -1.78, -2.15, -2.52], "r²SCAN+rVV10": [0.69, -1.4, -1.77, -2.14], "optB88-vdW": [0.39, -1.7, -2.07, -2.44], "RPBE": [-0.35, -2.44, -2.81, -3.18]}, "agreement": "The functionals agree on the sign at 300 °C, where they differ by up to 1.04 eV, or 47% of its mean size.", "by_other_methods": {"about": "Enthalpy at 298 K, partly from measurement. The gases and the solid's free atoms are in each method, in Gaussians, with rev-vdW-DF2's vibrations. The atoms condense by their elements' measured enthalpies of sublimation (CRC Handbook, 2000), and a compound forms from its elements in rev-vdW-DF2. It has no spin–orbit coupling, whose lowering of a heavy atom would put deposition further downhill. No rate or simulation uses it. Against the tabulated enthalpies of 12 reductions of gaseous halides and oxides by H₂, the mean absolute error was 0.46 eV (20% of the mean size) in ωB97M-V, 0.55 (23%) in ωB97M(2) and 0.35 (15%) in CCSD(T). So ωB97M-V missed our pass mark (0.5 eV and 15%). On the 26 reactions by which the slabs' methods were checked, the mean absolute error was 0.72 eV (21% of the mean size) in ωB97M-V, 0.85 (25%) in ωB97M(2) and 0.32 (9.4%) in CCSD(T). On the 3 that burn ligands, the mean absolute error was 1.68 eV (2.7% of the mean size) in ωB97M-V, 1.68 (2.7%) in ωB97M(2) and 0.32 (2.1%) in CCSD(T) (on the 1 that gave a value). No scored case had Rh or Ir.", "enthalpy_at_25_°C_eV": {"ωB97M-V": 0.3, "ωB97M(2)": 0.35}}}, "doses": [{"dose": "Cu(dmap)2", "sum": "Cu(dmap)2(g) → Cu(s) + 2 CH3N(CH3)CH2C(CH3)O(g) + H2(g)", "steps": [{"step": "Cu(dmap)2(g) → Cu(dmap)2*", "rev-vdW-DF2": [-2.25, 0.0, 3.7, 3.7, 3.6], "r²SCAN+rVV10": [-2.65, 0.0, 3.7, 3.7, 3.6], "optB88-vdW": [-2.51, 0.0, 3.7, 3.7, 3.6], "RPBE": [0.02, 0.02, -2.1, -1.9, -1.8]}, {"step": "Cu(dmap)2* → Cu(CH3N(CH3)CH2C(CH3)O)(dmap)* + H*", "rev-vdW-DF2": [0.14, 0.81, 6.4, 7.6, 8.5], "r²SCAN+rVV10": [0.08, 0.78, 6.6, 7.8, 8.7], "optB88-vdW": [0.21, 0.86, 5.8, 7.1, 8.1], "RPBE": [-0.06, 0.95, 4.8, 6.4, 7.4], "bonds_at_the_saddle": "C–H 1.72 Å", "log10_prefactor": 14.7}, {"step": "Cu(CH3N(CH3)CH2C(CH3)O)(dmap)* → Cu(dmap)* + CH3N(CH3)CH2C(CH3)O*", "note": "Its lowest proposed path had no saddle. Any further barrier is the height of a pose on that path over the lowest one.", "rev-vdW-DF2": [0.1, 0.14, 11.6, 11.9, 12.1], "r²SCAN+rVV10": [0.0, 0.1, 12.1, 12.5, 12.7], "optB88-vdW": [0.13, 0.13, 11.3, 11.6, 11.9], "RPBE": [0.32, 0.37, 9.3, 10.0, 10.5], "log10_prefactor": 13.2}, {"step": "Cu(dmap)* → Cu* + dmap*", "rev-vdW-DF2": [0.28, 0.6, 7.0, 8.0, 8.8], "r²SCAN+rVV10": [0.29, 0.63, 6.6, 7.7, 8.5], "optB88-vdW": [0.26, 0.57, 7.2, 8.2, 8.9], "RPBE": [0.52, 0.63, 6.7, 7.8, 8.5], "bonds_at_the_saddle": "Cu–N 3.01 Å", "log10_prefactor": 13.3}, {"step": "dmap* → CH3N(CH3)CH2C(CH3)O* + H*", "rev-vdW-DF2": [0.72, 1.18, 2.8, 4.7, 6.1], "r²SCAN+rVV10": [0.82, 1.28, 1.8, 3.8, 5.3], "optB88-vdW": [0.74, 1.22, 2.4, 4.4, 5.8], "RPBE": [0.42, 1.1, 3.7, 5.4, 6.7], "bonds_at_the_saddle": "C–H 1.68 Å", "log10_prefactor": 15.1}, {"step": "CH3N(CH3)CH2C(CH3)O* → CH3N(CH3)CH2C(CH3)O(g)", "times": "2", "rev-vdW-DF2": [0.86, 0.86, 9.5, 10.9, 11.9], "r²SCAN+rVV10": [1.2, 1.2, 5.9, 8.0, 9.4], "optB88-vdW": [1.0, 1.0, 8.0, 9.7, 10.9], "RPBE": [-0.52, 0.0, 13.0, 13.1, 13.1], "log10_prefactor": 18.5}, {"step": "2 H* → H2*", "rev-vdW-DF2": [0.37, 0.91, 4.5, 6.2, 7.4], "r²SCAN+rVV10": [0.67, 1.01, 3.6, 5.4, 6.7], "optB88-vdW": [0.27, 0.94, 4.3, 6.0, 7.2], "RPBE": [0.19, 0.94, 4.3, 6.0, 7.2], "bonds_at_the_saddle": "H–H 1.00 Å", "log10_prefactor": 14.2}, {"step": "H2* → H2(g)", "rev-vdW-DF2": [0.04, 0.04, 11.2, 11.1, 11.0], "r²SCAN+rVV10": [0.05, 0.05, 11.1, 11.1, 11.0], "optB88-vdW": [0.05, 0.05, 11.1, 11.0, 11.0], "RPBE": [-0.02, 0.0, 11.9, 11.6, 11.5], "log10_prefactor": 11.4}, {"step": "Cu* → Cu(s)", "reaction_energy_eV": {"rev-vdW-DF2": -0.81, "r²SCAN+rVV10": -0.97, "optB88-vdW": -0.76, "RPBE": -0.7}}]}]}, "competing_reactions": {"fastest_steps_of_each_reactant_and_ligand": {"Cu(dmap)2*": [{"step": "Cu(dmap)2* → Cu(dmap)* + dmap*", "rev-vdW-DF2": [-0.47, 0.26, 9.4, 9.9, 10.2], "r²SCAN+rVV10": [-0.74, 0.14, 10.6, 10.9, 11.1], "optB88-vdW": [-0.4, 0.27, 9.3, 9.8, 10.2], "RPBE": [-0.17, 0.59, 5.8, 6.9, 7.7], "bonds_at_the_saddle": "Cu–O 2.57 Å", "log10_prefactor": 12.1}, {"step": "Cu(dmap)2* → Cu(CH3N(CH3)CH2C(CH3)O)(dmap)* + H*", "values": "as above"}, {"step": "Cu(dmap)2* + O* → Cu(CH3N(CH3)CH2C(CH3)O)(dmap)* + OH*", "rev-vdW-DF2": [-0.42, 0.83, 6.2, 7.5, 8.5], "r²SCAN+rVV10": [-0.42, 0.98, 4.7, 6.2, 7.3], "optB88-vdW": [-0.37, 0.86, 5.9, 7.3, 8.2], "RPBE": [-0.64, 0.86, 6.0, 7.3, 8.2], "bonds_at_the_saddle": "C–H 1.45 Å, H–O 1.15 Å", "log10_prefactor": 14.8}, {"step": "Cu(dmap)2* → Cu(dmap)2(g)", "rev-vdW-DF2": [2.25, 2.25, -5.4, -1.3, 1.5], "r²SCAN+rVV10": [2.65, 2.65, -9.7, -4.8, -1.5], "optB88-vdW": [2.51, 2.51, -8.2, -3.6, -0.4], "RPBE": [-0.02, 0.0, 13.0, 13.1, 13.1], "log10_prefactor": 18.4}], "O3*": [{"step": "O3* → O2* + O*", "rev-vdW-DF2": [-1.63, 0.03, 12.7, 12.8, 12.8], "r²SCAN+rVV10": [-1.96, 0.07, 12.4, 12.5, 12.6], "optB88-vdW": [-1.66, 0.03, 12.8, 12.8, 12.8], "RPBE": [-1.41, 0.04, 12.6, 12.7, 12.7], "bonds_at_the_saddle": "O–O 1.64 Å", "log10_prefactor": 13.1}, {"step": "O3* → O3(g)", "rev-vdW-DF2": [2.43, 2.43, -8.5, -4.1, -1.1], "r²SCAN+rVV10": [3.0, 3.0, -14.6, -9.1, -5.3], "optB88-vdW": [2.55, 2.55, -9.8, -5.2, -2.0], "RPBE": [1.52, 1.52, 1.2, 3.9, 5.7], "log10_prefactor": 17.2}], "H2*": [{"step": "H2* → H2(g)", "values": "as above"}, {"step": "H2* → 2 H*", "rev-vdW-DF2": [-0.37, 0.55, 4.8, 5.6, 6.2], "r²SCAN+rVV10": [-0.67, 0.33, 7.1, 7.5, 7.7], "optB88-vdW": [-0.27, 0.67, 3.5, 4.6, 5.3], "RPBE": [-0.19, 0.75, 2.7, 3.9, 4.7], "bonds_at_the_saddle": "H–H 1.00 Å", "log10_prefactor": 10.4}], "dmap*": [{"step": "dmap* → CH3N(CH3)CH2C(CH3)O* + H*", "values": "as above"}]}, "the_precursor_alone": {"about": "One dose and purge of the precursor on the clean face at 400 °C, in rev-vdW-DF2's simulation.", "gases_given_off_less_taken_up_per_nm2": {"CH3N(CH3)CH2C(CH3)O(g)": 250000, "Cu(dmap)2(g)": -120000, "H2(g)": 120000, "Hdmap(g)": 360}, "left_on_each_nm2": {}, "one_of_its_routes": "Cu(dmap)2(g) → Cu(s) + 2 CH3N(CH3)CH2C(CH3)O(g) + H2(g)", "steps": [{"step": "Cu(dmap)2(g) → Cu(dmap)2*", "values": "as above"}, {"step": "Cu(dmap)2* → Cu(dmap)* + dmap*", "values": "as above"}, {"step": "Cu(dmap)* → Cu* + dmap*", "values": "as above"}, {"step": "dmap* → CH3N(CH3)CH2C(CH3)O* + H*", "times": "2", "values": "as above"}, {"step": "CH3N(CH3)CH2C(CH3)O* → CH3N(CH3)CH2C(CH3)O(g)", "times": "2", "values": "as above"}, {"step": "2 H* → H2*", "values": "as above"}, {"step": "H2* → H2(g)", "values": "as above"}, {"step": "Cu* → Cu(s)", "values": "as above"}]}, "by_thermodynamics": {"about": "Each reactant's most favourable overall reaction by itself or with the film, whatever its rate, among the calculated solids and this network's gases, by rev-vdW-DF2's free energy at 300 °C.", "Cu(dmap)2": {"reaction": "Cu(dmap)2(g) → Cu(s) + 3 C(s) + CO2(g) + N2(g) + 6 CH4(g)", "electronic energy, and free energy at 200, 300 and 400 °C with each gas at 1 bar, in eV": {"rev-vdW-DF2": [-3.91, -9.41, -10.43, -11.43], "r²SCAN+rVV10": [-3.74, -9.24, -10.25, -11.26], "optB88-vdW": [-3.98, -9.49, -10.5, -11.51], "RPBE": [-5.63, -11.13, -12.14, -13.15]}, "agreement": "The functionals agree on the sign at 300 °C, where they differ by up to 1.89 eV, or 17% of its mean size."}, "O3": {"reaction": "6 Cu(s) + O3(g) → 3 Cu2O(s)", "electronic energy, and free energy at 200, 300 and 400 °C with each gas at 1 bar, in eV": {"rev-vdW-DF2": [-5.54, -4.78, -4.64, -4.49], "r²SCAN+rVV10": [-6.23, -5.47, -5.32, -5.18], "optB88-vdW": [-6.18, -5.42, -5.28, -5.13], "RPBE": [-4.46, -3.7, -3.56, -3.41]}, "agreement": "The functionals agree on the sign at 300 °C, where they differ by up to 1.76 eV, or 37% of its mean size."}, "H2": "none"}, "decomposition_in_the_gas": {"method": "Single points in Gaussian bases in our DFT code, on PBE0-D3(BJ) structures, for the single steps that a search with the learned potential OrbMol-v2 found likeliest. Saddles have transition-state theory's rates, and bonds that break without one a ceiling, from rejoining at every collision. The rates are for 10 Pa of the vapour in 100 Pa of N2, and are forward ones alone, so less is lost where the products rejoin. Surfaces, chains and routes of several steps aren't counted, and can be far faster. Against 5 measured rates of silanes' and aluminium alkyls' eliminations at high pressure, the rates were off by a mean factor of 18.1 in ωB97M-V, 19.8 in PBE0-D3(BJ) and 86.0 in r²SCAN-D4. As free-energy barriers, in ωB97M-V, 8 differences between them of over 0.2 eV (0.68 on average) were 29% off, and 100% had the right sign. So ωB97M-V missed our pass mark (tenfold, with differences under 50% off and 85% right in sign). No transition metal's rate was checked, nor the slowing at low pressure. These rates aren't in the simulation.", "Cu(dmap)2": {"fastest_at_400_°C": "Cu(dmap)2 → CuH(dmap) + CH3N(CH3)CH2C(CH3)O", "log10 of the calculated channels' forward rate per second at 200, 300 and 400 °C": {"ωB97M-V": [-3.4, -0.4, 1.7], "PBE0-D3(BJ)": [-2.5, 0.4, 2.4], "r²SCAN-D4": [-1.3, 1.3, 3.2], "ωB97M(2)": [-3.2, -0.2, 1.9]}}, "O3": {"fastest_at_400_°C": "O3 → O2 + O", "log10 of a ceiling on the calculated channels' forward rate per second at 200, 300 and 400 °C": {"ωB97M-V": [0.5, 1.8, 2.7], "PBE0-D3(BJ)": [0.5, 1.8, 2.7], "r²SCAN-D4": [-1.4, 0.2, 1.4], "ωB97M(2)": [0.3, 1.6, 2.5], "CCSD(T)": [-1.6, 0.1, 1.3]}}, "H2": {"fastest_at_400_°C": "H2 → 2 H", "log10 of a ceiling on the calculated channels' forward rate per second at 200, 300 and 400 °C": {"ωB97M-V": [-39.8, -31.6, -25.8], "PBE0-D3(BJ)": [-38.0, -30.1, -24.5], "r²SCAN-D4": [-39.4, -31.3, -25.6], "ωB97M(2)": [-39.8, -31.6, -25.8], "CCSD(T)": [-40.2, -31.9, -26.1]}}}}, "simulated_growth": {"about": "Simulated every 25 °C. Growth is the metal's atoms a nm² in the last cycle, and counts from 0.15. It's unlimited, as in chemical vapour deposition, if it's over 30 or if a dose of the precursor by itself still deposits over a quarter as much after 200 to 1,900 s of it, on the shared steps, which lack any traps or routes that this cycle's add. That deposit may then still be changing, by tenfold or more. What one reactant deposits otherwise is named at about that share, and etching is a net loss of the metal. Such rates assume an endless supply of gas. Self-limited growth needn't be saturated, since the cycle may clear the residues that stop a reactant by itself. A window is where growth is self-limited, the metal's share of the deposit is within 9 at.% of the film's, the precursor doesn't go on depositing with its residues, and no foreign solid is named. One is named only if it's favoured at the end of every dose (in unlimited growth, of the precursor's), among the elements and the incomplete set of compounds, nearly all binary, that were calculated. The face also has to hold over one atom a nm² of each of its foreign elements, even if only in whole ligands, so a solid may be favoured within a window too. Of several, the one that gains most for each of its atoms is named, though another may be more stable. All four functionals put every checked deposition from a halide, a carbonyl or RuO4 too far uphill, by about half of its enthalpy's mean size, so a lack of growth, or etching, may be false even where they agree.", "doubt": "Published ALD with this precursor runs at 80 to 175 °C, so any deposition by itself there, and the unlimited growth that follows from it, are probably false. As the precursor lands, a ligand already lets go of much of its hold on the metal, so its binding includes that, and its first barriers aren't those of the whole molecule. Whether a search finds such a form is partly chance, and can make similar precursors' binding differ by over 2 eV. The precursor's carbon has no sink in the model's main runs, so any that stays shuts the face, and limits the growth by assumption. A lack of deposition by the precursor alone, or a window's upper end, is therefore no sign that it's stable. In the other limit, if its carbon can also become graphite with no barrier, which may be too easy, the precursor alone first goes on depositing at 50 °C in rev-vdW-DF2. Only bare C atoms and chains become graphite, so any other fragments can jam the face, and delay that by over 100 K. CuO leaves as fast as its vapour pressure in the model allows at 600 to 650 °C in RPBE. That rate is an upper bound, and the pressure can be several powers of ten off, so any etching, onset or end of growth there is unsure. Near or below the simulated amounts of O*, DFT's layers rebuild the face or react, so their saturation is unsure, and a real face may go on reacting.", "rev-vdW-DF2": {"outcomes": {"50 to 100 °C": "no growth of Cu, with solid CuO favoured", "125 to 650 °C": "unlimited growth"}, "°C": [100, 150, 200, 250, 300, 350, 400], "Cu in a cycle": [0, 2500, 14000, 65000, 130000, 130000, 120000], "Cu from the precursor alone, with no sink for its carbon": [1000, 2500, 14000, 65000, 130000, 130000, 120000], "Cu from the precursor alone, if its residues can form solids, and its carbon graphite, with no barrier": [1000, 2500, 14000, 65000, 130000, 130000, 120000], "C left in broken ligands by its first dose": [0, 0, 0, 0, 0, 0, 0], "at_100_°C_where_the_cycles_give_no_growth": {"left_on_each_nm2": {"O*": 8.1, "CuO(dmap)*": 2.2, "CH2C(O)CHNCHO*": 0.059}, "most_limiting_step": "None was confirmed. Making H2* → 2 H* ten times faster both ways raises the growth a few cycles later from 4.8e-05 to 5.9e+02, the most of 3 tried that pile up no residue, but that gain fades. Over the last 20 of 200 more cycles the mean growth is 0.14 with that haste, and 5.1e-05 without. No other step was followed so long."}}, "r²SCAN+rVV10": {"outcomes": {"50 to 100 °C": "no growth of Cu, with solid CuO favoured", "125 °C": "unlimited growth", "150 °C": "unlimited growth, with solid C favoured", "175 to 350 °C": "unlimited growth", "375 to 625 °C": "unlimited growth, with solid C favoured", "650 °C": "unlimited growth"}, "°C": [100, 150, 200, 250, 300, 350, 400], "Cu in a cycle": [0.018, 200, 5500, 22000, 82000, 130000, 120000], "Cu from the precursor alone, with no sink for its carbon": [330, 760, 5400, 22000, 82000, 130000, 120000], "Cu from the precursor alone, if its residues can form solids, and its carbon graphite, with no barrier": [330, 760, 5400, 22000, 82000, 130000, 120000], "earlier_cycles_that_did_grow_where_the_last_doesn't,_if_ten_or_more": {"100 °C": 19}, "C left in broken ligands by its first dose": [0, 0.13, 0.042, 0.024, 0.014, 0.0089, 0.43], "at_100_°C_where_the_cycles_give_no_growth": {"left_on_each_nm2": {"O*": 5.0, "CH2C(O)CHNCHO*": 2.3, "CuO(dmap)*": 0.44, "H*": 0.22}, "most_limiting_step": "H* + O* → OH*, in the dose and purge of H2. Its barrier on the bare face is 1.22 eV. Made ten times faster both ways, it raises the growth a few cycles later from 0.018 to 7.3, the most of 26 tried that pile up no residue. Over the last 20 of 200 more cycles the mean growth is 0.9 with that haste, and 0.02 without."}}, "optB88-vdW": {"outcomes": {"50 to 125 °C": "no growth of Cu, with solid CuO favoured", "150 to 650 °C": "unlimited growth"}, "°C": [100, 150, 200, 250, 300, 350, 400], "Cu in a cycle": [0, 840, 8200, 38000, 120000, 130000, 120000], "Cu from the precursor alone, with no sink for its carbon": [88, 910, 8300, 38000, 120000, 130000, 120000], "Cu from the precursor alone, if its residues can form solids, and its carbon graphite, with no barrier": [88, 910, 8300, 38000, 120000, 130000, 120000], "C left in broken ligands by its first dose": [0, 0, 0, 0, 0, 0, 0], "at_125_°C_where_the_cycles_give_no_growth": {"left_on_each_nm2": {"O*": 9.5, "CuO(dmap)*": 1.4, "CH2C(O)CHNCHO*": 1.1}, "most_limiting_step": "H2* → 2 H*, in the dose and purge of H2. Its barrier on the bare face is 0.67 eV. Made ten times faster both ways, it raises the growth a few cycles later from -3.7e-07 to 0.0046, the most of 72 tried that pile up no residue. Over the last 20 of 200 more cycles the mean growth is 0.0052 with that haste, and -1.3e-07 without."}}, "RPBE": {"outcomes": {"50 to 225 °C": "no growth of Cu, with solid CuO favoured", "250 to 275 °C": "no growth of Cu, with solid Cu2O favoured", "300 to 600 °C": "no growth of Cu", "625 to 650 °C": "etching"}, "°C": [100, 150, 200, 250, 300, 350, 400], "Cu in a cycle": [0, 0, 0, 0, 0, 0, 0], "Cu from the precursor alone, with no sink for its carbon": [0, 0, 0, 0, 0, 0, 0], "Cu from the precursor alone, if its residues can form solids, and its carbon graphite, with no barrier": [0, 0, 0, 0, 0, 0, 0], "C left in broken ligands by its first dose": [0, 0, 0, 0, 0, 0, 0], "at_400_°C_where_the_cycles_give_no_growth": {"left_on_each_nm2": {}, "most_limiting_step": "Cu(dmap)2* → Cu(dmap)* + dmap*, in the dose and purge of Cu(dmap)2. Its barrier on the bare face is 0.59 eV. Made ten times faster both ways, it raises the growth a few cycles later from 2.8e-06 to 2.1e-05, the most of 18 tried that pile up no residue. Over the last 20 of 200 more cycles the mean growth is 2.1e-05 with that haste, and 2.8e-06 without."}}, "rev-vdW-DF2, if every adsorbate crowds every other": {"50 to 350 °C": "no growth of Cu, with solid CuO favoured", "375 to 650 °C": "unlimited growth"}}, "one_simulated_cycle": {"about": "Cycle 100 of rev-vdW-DF2's simulation at 125 °C, on each nm². Only the largest amounts are given.", "doses": [{"dose": "Cu(dmap)2", "gases_given_off_less_taken_up": {"CH3N(CH3)CH2C(CH3)O(g)": 2300, "Cu(dmap)2(g)": -1200, "H2(g)": 1100, "Hdmap(g)": 100, "H2O(g)": 5.9}, "left_after_its_purge": {}}, {"dose": "O3", "gases_given_off_less_taken_up": {"O2(g)": 2400000, "O3(g)": -1600000}, "left_after_its_purge": {"O*": 9.8}}, {"dose": "H2", "gases_given_off_less_taken_up": {"H2O(g)": 3.9, "H2(g)": -3.9}, "left_after_its_purge": {"O*": 5.9}}]}, "simulated_window_up_to_400_°C": {"rev-vdW-DF2": "none", "r²SCAN+rVV10": "none", "optB88-vdW": "none", "RPBE": "none", "agreement": "No functional has one.", "rev-vdW-DF2, if every adsorbate crowds every other": "none", "solids_within_a_cycle": "At 125 °C rev-vdW-DF2 favours solid CuO after O3, by 0.95 eV an atom; and Cu2O after H2, by 0.03 eV an atom. The model keeps such atoms on top, for another dose to remove, so a real film may be less pure, or that solid."}}